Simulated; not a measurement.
{"formula": "Gd2GeBr2", "space_group": "P-3m1", "property": "altermagnetism and spin splitting", "method": {"name": "r²SCAN+rVV10", "program": "dft", "known_error": "Its classing of a given order agreed with a second analysis for all 137 antiferromagnets in our tests, so it is as sure as the calculated order and structure."}, "notes": ["The remaining notes are on the crystal's structure and ground state.", "r²SCAN+rVV10 can choose the wrong magnetic order, or give one to a crystal that really has none."], "caution": "The crystal's structure or ground state is in some doubt; see the notes after the results.", "values": {"is_altermagnet": false, "largest_spin_moment_within_a_sphere_μB": 7.04}, "structure": {"cell": {"a": 4.165, "c": 9.822}, "sites": [["Gd", "2d", "1/3", "2/3", 0.1644], ["Ge", "1a", 0, 0, 0], ["Br", "2d", "1/3", "2/3", 0.6574]], "relaxed_in": "r²SCAN+rVV10", "starting_structure": "a calculated one from the Materials Project"}, "ground_state": {"method": "r²SCAN+rVV10", "program": "dft", "energy_above_hull_meV_per_atom": 0, "magnetic_order": "antiferromagnetic"}, "notes_on_the_results": {"notes": ["In the calculated order, spins are opposed in 1/3 of the Gd–Gd pairs at 4.03 Å and in 2/3 at 4.16 Å. The real crystal's pattern can be another.", "It isn't an altermagnet, since a translation takes one spin's atoms to the other's, which makes the two spins' bands the same at every k-point. None of the orders that were searched is one.", "The remaining notes are on the crystal's structure and ground state.", "In r²SCAN+rVV10, a gap as narrow as this crystal's is often half the real one, or less."]}}